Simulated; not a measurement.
{"formula": "Ba5Dy8Zn4O21", "space_group": "I4/m", "property": "band gap", "method": {"name": "HSE06, without phonons or spin–orbit coupling", "program": "our DFT code", "known_error": "In our tests on crystals other than halides to which it gave 4 to 6 eV, HSE06 missed 14 measured band gaps by 0.4 eV on average, nearly always too narrow, and 28 edges of absorption by as much, either way."}, "notes": ["Real 4f levels can lie within the gap, and absorb light below it.", "Coordinates of k are in the reciprocal axes of the conventional cell.", "The remaining notes are on the crystal's structure and ground state.", "Dy is calculated as trivalent, with its 4f electrons held in the core, so their moment and levels are left out. Its PAW file is pslibrary's, regenerated with an added f projector that was set by agreement with VASP."], "values": {"band_gap_eV": 4.86, "gap_type": "indirect", "valence_top_at": "zone-boundary point k = (1, 0, 0)", "conduction_bottom_at": "zone-boundary point k = (0.5, 0.5, 0)", "least_direct_gap_eV": 4.93, "least_direct_gap_at": "zone-boundary point k = (0.5, 0.5, 0)"}, "structure": {"cell": {"a": 13.743, "c": 5.701}, "sites": [["Ba", "2a", 0, 0, 0], ["Ba", "8h", 0.1392, 0.4649, 0], ["Dy", "8h", 0.1676, 0.7527, 0], ["Dy", "8h", 0.3571, 0.5881, 0], ["Zn", "8h", 0.0406, 0.2509, 0], ["O", "2b", 0, 0, 0.5], ["O", "8h", 0.037, 0.6284, 0], ["O", "16i", 0.0476, 0.8221, 0.2491], ["O", "16i", 0.1476, 0.2583, 0.2467]], "relaxed_in": "r²SCAN", "starting_structure": "a measured one from the Crystallography Open Database"}, "ground_state": {"method": "r²SCAN", "program": "our DFT code", "energy_above_hull_meV_per_atom": 0, "band_gap_eV": 3.83, "magnetic_order_without_4f_moments": "none"}, "run_times": {"this_property": ["Our DFT code, HSE06 single point with band energies (38 atoms, 24 k-points, bands at 1 k-point): 6.3 min on 16 vCPUs (AMD EPYC)."]}}